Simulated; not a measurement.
{"formula": "MgHgTe2", "space_group": "I-42d", "property": "point defect", "of": {"defect": "Hg vacancy"}, "method": {"name": "HSE06 supercell at one k-point, with the atoms held where r²SCAN+rVV10 left them after a search in PBEsol, and corrected for its size", "program": "VASP 6.6.1, with our DFT code for the band gap and the permittivities, and pydefect 0.10.1 for the correction", "known_error": "This sort of defect wasn't checked systematically, but donors' levels deeper than 0.1 eV were 0.3 eV from measured ones on average, and anion vacancies' 0.5 eV; it binds localised holes less deeply than our study in r²SCAN, by up to 2 eV in the widest gaps."}, "notes": ["Charges from +4 to −2 were calculated, in a supercell of 48 atoms whose images lie 12.1 Å apart. There, at one mean-value k-point, away from Γ, VASP relaxed 32 defect structures with PBEsol, and then, with r²SCAN+rVV10, the best at each charge that the defect held. A relaxation stops, often at its first step in the second functional, once it is predicted to gain under 4 meV more in the first or 8 meV in the second, and that gain is counted. One that runs out of steps may have up to 50 meV left. The size correction (after Kumagai and Oba) uses a static permittivity of 12.3 to 13.8 by axis.", "At a charge of 0 or above, the vacancy's holes can bond the anions around it in many ways. So further starting structures brought those anions together, or moved one towards the empty site. The most promising new structures, if any, were also relaxed in r²SCAN+rVV10, and count where it finds them clearly lower. A still lower one isn't ruled out.", "The remaining notes are on the crystal's structure and ground state.", "The gap in r²SCAN+rVV10 is typically 20 to 30% too narrow, by our tests.", "With spin–orbit coupling a gap in r²SCAN+rVV10 is usually too narrow, so it needn't be nearer the real one than the gap without."], "caution": "Some of these results are doubtful; see the notes after them.", "values": {"host_band_gap_eV": 1.63, "stable_charges": null, "transition_levels": [{"charges": "+2/0", "above_valence_band_eV": 0.42, "below_conduction_band_eV": 1.21}, {"charges": "0/-2", "above_valence_band_eV": null, "below_conduction_band_eV": null}]}, "structure": {"cell": {"a": 6.464, "c": 13.029}, "sites": [["Mg", "4a", 0, 0, 0], ["Hg", "4b", 0, 0, 0.5], ["Te", "8d", 0.2431, 0.25, 0.125]], "relaxed_in": "r²SCAN+rVV10", "starting_structure": "a calculated one from the Alexandria database"}, "ground_state": {"method": "r²SCAN+rVV10", "program": "our DFT code", "energy_above_hull_meV_per_atom": 15, "magnetic_order": "none"}, "notes_on_the_results": {"notes": ["VASP then ran HSE06 on seven of the defect's structures and on the perfect cell, with the atoms held. Those are the states that were stable in r²SCAN or might become so. The valence-band top is the perfect cell's highest level, moved by r²SCAN's step from its k-point to the true top, and the gap of 1.6 eV is HSE06's by our DFT code. These values leave out spin–orbit coupling, which narrows the ground state's gap by 0.24 eV.", "A hybrid can put a charge's structures and spins in another order than r²SCAN+rVV10 does, and tends to favour bonds between anions. So any other one that r²SCAN+rVV10 had relaxed was to be repeated too, if by r²SCAN+rVV10's differences of energy it would come within 0.2 eV of being stable in HSE06, within 0.5 eV at a charge that HSE06 hadn't yet run, or within 0.8 eV where it has more such bonds than r²SCAN+rVV10's choice. That added two runs, at a charge of +2 and +1, but none of them changes the stable states. One further state at a charge of +1 was left out, since r²SCAN+rVV10 holds its carriers only loosely. It may be stable all the same.", "The level (+2/0) lies 0.42 eV above the valence-band top and 1.21 eV below the conduction-band bottom. It takes more than one electron at once, but a charge between may be stable, so a negative U isn't shown.", "At a charge of −2, its 4 nearest Te (at first 2.83 Å away) move about 0.3 Å inwards. At a charge of 0, one Te atom nearby moves 1.0 Å towards the site, and then has 1 Te at 2.81 Å and 2 Mg at 2.86 Å, while one other Te atom moves 0.8 Å towards the site. At a charge of +2, one Te atom nearby moves 3.5 Å, into the empty site, and then has 3 Te at 2.94 Å.", "At a charge of +2 it has in effect become Te on Hg's site beside a vacancy of Te. No barrier to that change was calculated, so a plain vacancy may persist, with other levels. Only the nearest neighbours are listed, so longer bonds may be left out.", "The study in r²SCAN has these doubts, which the hybrid hasn't tested. With the Fermi level at the valence-band top, Mg on Hg's site and a distant vacancy of Mg together cost 0.7 eV less, so there this vacancy may turn into such a pair.", "Another form of this crystal is 3 meV per atom lower, so this one may be unstable to a distortion that this supercell can't hold.", "Separate calculations, on this crystal or similar ones, suggest that, at a charge of +2 or 0, the vacancy may have a lower structure than this search found. So the values that this is estimated to change most aren't given, and others may be off by some tenths of an eV. The other values and notes are for the structures that were found, which may persist behind a barrier that wasn't calculated."]}, "run_times": {"this_property": ["Our DFT code, r²SCAN single point, 2 runs (8 atoms): 9 s (32 k-points) and 13 s (147 k-points) on 4 vCPUs (AMD EPYC).", "Our DFT code, r²SCAN single point with band energies, 3 runs (8 atoms): from 9 s (32 k-points, bands at 3 k-points) to 14 s (75 k-points, bands at 4 k-points) on 4 vCPUs (AMD EPYC), summing to 36 s.", "Our DFT code, HSE06 single point (8 atoms, 75 k-points): 50 s on 16 vCPUs (AMD EPYC).", "Our DFT code, r²SCAN DFPT Γ-point phonons, permittivity and Born charges with their ground state (8 atoms, 75 k-points, further k-points of its own for the field's response): 32 s on 16 vCPUs (AMD EPYC).", "pydefect, finite-size charge corrections, 46 runs: 2 to 4 s each on 4 vCPUs, summing to 1.7 min.", "Its runs, timed or not, include those on the perfect crystal, and the semilocal search for the defect's structures."]}}